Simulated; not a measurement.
{"formula": "ZnSnP2", "space_group": "I-42d", "property": "relaxed structure and ground state", "method": {"name": "MS2", "program": "VASP 6.6.1", "in_general": "The crystal is relaxed with density functional theory in VASP, a plane-wave PAW code, using MS2, a meta-GGA functional, with spin. DFT starts from a learned potential's guess (PET-MAD or PET-OMat) where that lies near the starting structure, and from the starting structure too where the guess goes far. A few collinear magnetic orders are tried wherever a moment survives, and the relaxation keeps the starting symmetry unless such an order lowers it. All this is at 0 K, for perfectly ordered crystals, without zero-point energy, spin–orbit coupling, a Hubbard U or long-range dispersion forces. VASP gives the energies, forces and stresses, and our own optimiser moves the atoms and the cell, with the stress corrected for the finite cutoff. In our tests, runs on one structure settled in states up to 0.17 eV per atom apart, and volumes were up to 8% too small."}, "values": {"volume_Å3_per_atom": 22.51, "density_g_per_cm3": 4.54, "formation_energy_eV_per_atom": -0.172, "band_gap_eV": 1.28, "least_direct_gap_eV": 1.28, "magnetic_order": "none"}, "structure": {"cell": {"a": 5.643, "c": 11.309}, "sites": [["Zn", "4a", 0, 0, 0], ["Sn", "4b", 0, 0, 0.5], ["P", "8d", 0.2286, 0.25, 0.125]], "relaxed_in": "MS2", "starting_structure": "a calculated one from the Materials Project", "before_relaxation": {"space_group": "I-42d", "cell": {"a": 5.648, "c": 11.324}, "sites": [["Zn", "4a", 0, 0, 0], ["Sn", "4b", 0, 0, 0.5], ["P", "8d", 0.2286, 0.25, 0.125]]}}, "notes_on_the_results": {"notes": ["Relaxed ZnSnP₂: space group I-42d, 8 atoms in the primitive cell, 22.51 Å³ per atom, 4.54 g/cm³", "Neighbours: Zn has 4 P at 2.38 Å [ZnP₄ tetrahedron]. Sn has 4 P at 2.52 Å [SnP₄ tetrahedron]. P has 2 Zn at 2.38 Å and 2 Sn at 2.52 Å. The shortest Zn–Sn distance is 3.99 Å, Zn–Zn 3.99 Å and Sn–Sn 3.99 Å.", "Formation energy: −0.172 eV per atom, from hcp Zn (space group P6_3/mmc), white Sn (space group I4_1/amd; MS2 puts this form 43 meV per atom lower than grey Sn) and black P (space group Cmce; measured enthalpies usually start from red P or else from white P, which lies higher).", "Magnetism: no moments survive from a start with parallel spins.", "Band gap (MS2): 1.28 eV, direct, at Γ."]}, "run_times": {"this_calculation": ["VASP, MS2 single point, 2 runs (8 atoms): 4.1 min (32 k-points, spin-polarised, light settings) and 5.1 min (147 k-points) on 4 vCPUs.", "The learned potential PET-OMat, finite-difference Hessian to precondition DFT's relaxation (8 atoms): 13 s on 4 vCPUs (AMD EPYC).", "VASP, MS2 relaxation (8 atoms, 32 k-points, 3 steps): 5.2 min on 16 vCPUs (AMD EPYC).", "VASP, MS2 single point with band energies (8 atoms, 75 k-points, bands at 46 k-points): 4.2 min on 16 vCPUs (AMD EPYC).", "Together these used 3.1 vCPU-hours."]}}